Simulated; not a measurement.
{"material": "amorphous SiO₂/largely crystalline HfO₂ with an oxide layer of 50% Ho and 50% Lu", "family": "dipole layers between amorphous silica and largely crystalline hafnia", "design": {"dopant": "Lu", "codopant": "Ho", "share": 50}, "added_cations_1e14_per_cm2": {"Ho": 3.63, "Lu": 3.63}, "method": "Learned potentials made this structure. NEP89 quenched the two films, and PET-MAD relaxed them, and then, with every mass set to 25 u, melted the middle of the stack at 5000 K, held it at 3200 K for 4.5 ps, cooled it to 1400 K in 9 ps and then to 100 K, and relaxed it. r²SCAN in our DFT code at 500 eV (PAW, Γ point, dipole correction) then relaxed it for up to 12 steps, towards 0.12 eV/Å. Atoms tagged 0 stayed where the potentials put them, and those tagged 2 moved as one body. The undoped stacks' and crystalline oxides' values were calculated beforehand in our DFT code, with the same PAW files. A threshold shift is the vacuum step of a blank, which is the same stack with a layer of HfO₂, less this stack's. The learned potential is poor for open 4f shells, so it melted Y in place of Ho, and only the DFT relaxation tells the two apart. There Ho is trivalent, with its 4f electrons held in the core, so their levels are left out of the gap.", "check_against_measurements": "This method missed its check: for six elements, differences between mean shifts were 0.32 V off, where 0.25 was allowed and predicting no change gives 0.44. That supports a large change's direction, and not its size. The other quantities are unchecked. No measured shift was compared for Ho. No measured shift was compared for Lu.", "limits": "There is no silicon channel, gate metal or fixed charge, and the layer was put at the interface by hand. The potentials have no explicit long-range electrostatics. PET-MAD's energies favour large dipoles more than r²SCAN's do, so it probably exaggerates differences between layers. The slab's free faces can set its gap. The melt's height is fixed by an assumed volume for each oxide, which the added thickness mostly repeats.", "note": "This is one small glass. Its step scatters from glass to glass by 0.6 to 1.2 V, depending on the layer, so only the mean of many is a prediction. A state's shares are as our DFT code divides it among the atoms, and another division would give other shares.", "caution": "Some of these results are doubtful; see the notes after them.", "zero_of_the_shifts": "The blank only adds HfO₂ to HfO₂, which should shift nothing, yet its vacuum step lies 0.26 ± 0.05 V from that of the stack with no layer, for an unknown cause. So the zero of these shifts is unsure by about that much, and those from the blank were mostly more negative than the measured ones. This layer's mean shift is negative from the blank and positive from the stack with no layer, so the calculation doesn't show which way it moves a threshold.", "threshold_shift_of_all_cells_V": {"mean": -0.219, "standard_error": 0.072, "cells": 128, "mean_from_the_stack_with_no_layer": 0.046}, "r2SCAN": {"vacuum_step_hafnia_less_silica_eV": -1.361, "slab_gap_eV": 4.249, "highest_filled_state_shares": {"Si": 0.0, "O": 0.86, "Hf": 0.02, "Lu": 0.12, "Ho": 0.01}, "lowest_empty_state_shares": {"Si": 0.0, "O": 0.43, "Hf": 0.53, "Lu": 0.01, "Ho": 0.04}, "threshold_shift_V": -0.119, "largest_force_left_eV_per_angstrom": 0.104, "dopants": {"Ho": {"effective_coordination_number": 5.04, "oxygen_bond_angstrom": 2.239, "share_of_its_oxygens_on_Si": 0.26, "share_of_its_oxygens_on_Hf": 0.63}, "Lu": {"effective_coordination_number": 4.86, "oxygen_bond_angstrom": 2.173, "share_of_its_oxygens_on_Si": 0.32, "share_of_its_oxygens_on_Hf": 0.58}}, "Si_O_Si_bridges": 44, "oxygens_on_one_Si": 9, "O_O_bonds": 0}, "structure_from_the_learned_potentials": {"cell_angstrom": [10.5, 10.5, 29.0], "elements": "Si O Si O O O O O O Si O O Si O O O Si O O O Si O O O Si O O O O O Si O Si Si Si Si Si Si O O O O O Si Si O O O Si O O Si O Si Si O O Si O Si O O O O Si O O O O O Si O O Hf O O O O O O O O Hf Hf O Hf O O Hf O O O O O O O O O Hf Hf Hf Hf Hf Hf Hf O Hf O O O O O Hf Hf Hf Hf O O O Hf O O O Hf O O O Hf O O O O O Hf Hf O O O O Hf O Hf O O O Lu O Lu O O O O Ho Ho O O Lu O O O Ho Lu Ho O", "tags": "00101001100001000111111100000101000011100011011011010110011001000110111021122122111211212121211222121211122111121121221122221122221212211212122111111111111111111111", "positions_angstrom": [[4.132, 8.754, 5.898], [2.688, 8.373, 5.196], [8.828, 6.886, 12.561], [7.721, 10.191, 6.259], [8.236, 8.405, 12.367], [3.812, 10.216, 6.506], [1.936, 1.716, 6.016], [3.927, 3.219, 10.024], [4.774, 1.136, 16.164], [5.612, 3.394, 6.61], [0.353, 2.418, 8.106], [10.269, 0.332, 6.612], [8.254, 7.881, 8.433], [8.741, 6.374, 14.063], [8.756, 3.938, 7.868], [3.432, 5.638, 8.316], [9.342, 2.672, 8.7], [1.733, 1.761, 10.454], [1.26, 5.077, 13.156], [6.385, 3.016, 10.897], [3.807, 7.712, 11.389], [5.804, 5.316, 9.933], [4.056, 0.752, 13.613], [1.43, 6.403, 9.991], [0.407, 1.832, 6.568], [3.043, 1.366, 8.286], [9.001, 9.326, 8.416], [4.945, 4.82, 6.186], [0.233, 7.231, 5.517], [1.063, 4.256, 10.92], [9.237, 6.753, 5.956], [3.514, 7.868, 9.803], [8.638, 3.799, 6.241], [2.546, 6.866, 8.941], [3.883, 5.871, 6.761], [1.753, 7.31, 6.043], [1.194, 5.792, 11.572], [4.55, 10.494, 12.269], [4.138, 0.759, 10.864], [9.83, 2.774, 5.74], [2.514, 5.866, 5.866], [5.71, 3.415, 8.214], [9.585, 2.727, 10.293], [9.453, 1.607, 13.278], [7.04, 8.724, 6.04], [7.606, 5.891, 11.832], [3.248, 9.527, 15.565], [8.46, 1.379, 8.222], [5.469, 3.708, 9.779], [10.241, 6.638, 11.83], [4.424, 7.41, 6.786], [7.665, 9.822, 12.962], [5.634, 8.903, 5.236], [6.56, 6.515, 10.681], [0.589, 2.758, 10.982], [9.16, 6.843, 7.579], [8.917, 5.226, 5.528], [3.249, 1.745, 9.88], [7.654, 7.346, 9.826], [3.354, 1.25, 6.717], [6.888, 8.104, 7.562], [7.894, 9.832, 14.55], [7.098, 3.296, 5.944], [4.581, 2.198, 6.206], [8.854, 0.055, 7.372], [2.301, 1.633, 15.369], [6.158, 10.168, 12.412], [1.863, 7.658, 7.663], [5.396, 7.288, 11.488], [2.698, 6.722, 12.116], [3.52, 0.603, 15.196], [8.114, 7.74, 5.293], [9.17, 1.64, 23.75], [8.121, 3.695, 15.825], [5.304, 5.005, 19.804], [6.361, 1.637, 23.8], [9.171, 5.142, 23.747], [7.958, 8.737, 20.135], [1.431, 3.388, 21.988], [3.926, 8.638, 23.751], [8.194, 6.928, 18.216], [0.456, 6.508, 18.69], [8.942, 0.164, 16.146], [10.465, 10.387, 23.376], [10.036, 1.138, 14.707], [4.08, 3.384, 19.544], [3.921, 1.645, 23.746], [7.588, 1.796, 16.212], [7.798, 1.639, 22.277], [2.314, 10.48, 18.241], [3.962, 6.888, 21.791], [0.973, 6.885, 15.993], [9.177, 8.64, 23.75], [0.304, 2.16, 12.499], [3.036, 6.955, 17.802], [3.918, 5.142, 23.751], [6.36, 5.138, 23.801], [3.956, 3.395, 21.791], [6.867, 5.186, 18.487], [5.215, 6.889, 23.377], [3.752, 10.432, 19.607], [2.55, 5.14, 22.275], [6.057, 1.4, 17.602], [9.499, 7.149, 19.74], [3.874, 6.68, 19.634], [6.681, 3.389, 21.987], [10.468, 6.889, 23.372], [0.307, 3.621, 18.572], [2.71, 1.715, 20.149], [5.108, 1.574, 19.404], [7.991, 1.671, 20.131], [9.207, 3.388, 21.793], [9.228, 3.262, 19.686], [6.879, 8.631, 18.372], [7.798, 5.139, 22.276], [1.358, 1.827, 18.507], [9.21, 10.387, 21.793], [1.111, 5.139, 23.798], [2.762, 5.085, 20.12], [9.274, 0.101, 19.574], [1.111, 1.638, 23.804], [6.367, 8.64, 23.802], [6.684, 10.388, 21.984], [5.21, 3.389, 23.374], [5.171, 9.77, 18.278], [10.19, 0.821, 17.698], [6.686, 6.89, 21.99], [5.218, 10.387, 23.375], [1.434, 10.389, 21.988], [3.961, 10.386, 21.794], [10.435, 8.926, 19.456], [9.211, 6.89, 21.79], [2.787, 3.294, 18.014], [2.553, 8.64, 22.277], [2.547, 1.639, 22.277], [0.059, 1.582, 20.069], [8.26, 5.147, 20.114], [1.437, 6.891, 21.982], [7.725, 10.499, 18.013], [10.461, 3.388, 23.377], [5.579, 7.074, 18.518], [7.802, 8.639, 22.278], [1.118, 8.637, 23.8], [3.087, 8.556, 20.13], [4.348, 6.406, 15.086], [8.547, 7.182, 15.97], [5.52, 3.506, 17.726], [1.338, 5.1, 17.36], [2.506, 4.535, 15.512], [6.307, 3.781, 14.476], [6.776, 8.312, 16.415], [9.691, 8.876, 16.583], [4.706, 4.354, 15.779], [4.57, 8.026, 16.417], [10.07, 4.11, 15.911], [7.093, 5.371, 16.426], [2.286, 6.4, 14.435], [8.124, 3.622, 18.015], [3.733, 9.086, 12.224], [8.697, 3.012, 13.633], [1.192, 8.458, 17.584], [7.121, 3.892, 12.601], [1.063, 3.242, 14.525], [8.616, 0.562, 12.397]]}, "structure_after_r2SCAN": {"cell_angstrom": [10.5, 10.5, 29.0], "elements": "Si O Si O O O O O O Si O O Si O O O Si O O O Si O O O Si O O O O O Si O Si Si Si Si Si Si O O O O O Si Si O O O Si O O Si O Si Si O O Si O Si O O O O Si O O O O O Si O O Hf O O O O O O O O Hf Hf O Hf O O Hf O O O O O O O O O Hf Hf Hf Hf Hf Hf Hf O Hf O O O O O Hf Hf Hf Hf O O O Hf O O O Hf O O O Hf O O O O O Hf Hf O O O O Hf O Hf O O O Lu O Lu O O O O Ho Ho O O Lu O O O Ho Lu Ho O", "tags": "00101001100001000111111100000101000011100011011011010110011001000110111021122122111211212121211222121211122111121121221122221122221212211212122111111111111111111111", "positions_angstrom": [[4.132, 8.754, 5.898], [2.688, 8.373, 5.196], [8.833, 6.948, 12.524], [7.721, 10.191, 6.259], [8.287, 8.484, 12.332], [3.812, 10.216, 6.506], [1.936, 1.716, 6.016], [3.907, 3.254, 10.013], [4.813, 1.387, 16.055], [5.612, 3.394, 6.61], [0.353, 2.418, 8.106], [10.269, 0.332, 6.612], [8.254, 7.881, 8.433], [8.781, 6.453, 14.031], [8.756, 3.938, 7.868], [3.432, 5.638, 8.316], [9.342, 2.672, 8.7], [1.742, 1.784, 10.448], [1.23, 5.203, 13.107], [6.378, 2.938, 10.847], [3.825, 7.776, 11.349], [5.819, 5.284, 9.995], [4.17, 0.864, 13.521], [1.405, 6.463, 9.968], [0.407, 1.832, 6.568], [3.043, 1.366, 8.286], [9.001, 9.326, 8.416], [4.945, 4.82, 6.186], [0.233, 7.231, 5.517], [1.126, 4.309, 10.869], [9.237, 6.753, 5.956], [3.537, 7.882, 9.761], [8.638, 3.799, 6.241], [2.546, 6.866, 8.941], [3.883, 5.871, 6.761], [1.753, 7.31, 6.043], [1.18, 5.85, 11.528], [4.62, 10.556, 12.198], [4.182, 0.787, 10.793], [9.83, 2.774, 5.74], [2.514, 5.866, 5.866], [5.71, 3.415, 8.214], [9.603, 2.786, 10.284], [9.497, 1.731, 13.224], [7.04, 8.724, 6.04], [7.609, 5.947, 11.835], [3.296, 9.743, 15.501], [8.46, 1.379, 8.222], [5.462, 3.686, 9.773], [10.214, 6.687, 11.748], [4.424, 7.41, 6.786], [7.736, 9.928, 12.886], [5.634, 8.903, 5.236], [6.557, 6.53, 10.681], [0.622, 2.823, 10.945], [9.16, 6.843, 7.579], [8.917, 5.226, 5.528], [3.251, 1.768, 9.862], [7.645, 7.349, 9.817], [3.354, 1.25, 6.717], [6.888, 8.104, 7.562], [7.971, 9.984, 14.473], [7.098, 3.296, 5.944], [4.581, 2.198, 6.206], [8.854, 0.055, 7.372], [2.379, 1.848, 15.18], [6.227, 10.226, 12.324], [1.863, 7.658, 7.663], [5.4, 7.317, 11.47], [2.703, 6.805, 12.062], [3.587, 0.8, 15.089], [8.114, 7.74, 5.293], [9.206, 1.927, 23.618], [8.146, 3.947, 15.719], [5.326, 5.283, 19.671], [6.397, 1.925, 23.668], [9.207, 5.43, 23.616], [7.984, 9.009, 20.009], [1.467, 3.676, 21.857], [3.962, 8.926, 23.619], [8.217, 7.194, 18.092], [0.492, 6.8, 18.584], [8.956, 0.402, 16.075], [10.501, 10.674, 23.245], [10.094, 1.304, 14.655], [4.106, 3.656, 19.409], [3.957, 1.932, 23.614], [7.613, 2.047, 16.104], [7.834, 1.927, 22.145], [2.321, 10.753, 18.122], [3.998, 7.175, 21.66], [0.942, 7.125, 15.891], [9.213, 8.928, 23.619], [0.348, 2.302, 12.48], [3.052, 7.222, 17.679], [3.954, 5.43, 23.62], [6.396, 5.425, 23.67], [3.992, 3.683, 21.659], [6.889, 5.459, 18.359], [5.251, 7.176, 23.245], [3.765, 10.706, 19.47], [2.586, 5.428, 22.143], [6.085, 1.655, 17.498], [9.517, 7.431, 19.612], [3.893, 6.954, 19.509], [6.717, 3.677, 21.856], [10.504, 7.176, 23.241], [0.338, 3.904, 18.49], [2.734, 2.002, 20.021], [5.125, 1.847, 19.284], [8.012, 1.95, 19.999], [9.243, 3.675, 21.662], [9.246, 3.538, 19.564], [6.896, 8.898, 18.247], [7.834, 5.427, 22.145], [1.376, 2.1, 18.401], [9.246, 10.675, 21.661], [1.147, 5.427, 23.666], [2.784, 5.362, 19.98], [9.306, 0.372, 19.456], [1.147, 1.925, 23.672], [6.403, 8.928, 23.671], [6.72, 10.676, 21.853], [5.246, 3.677, 23.243], [5.196, 10.041, 18.164], [10.198, 1.111, 17.596], [6.722, 7.178, 21.858], [5.254, 10.675, 23.243], [1.47, 10.677, 21.857], [3.997, 10.673, 21.662], [10.462, 9.207, 19.33], [9.247, 7.178, 21.659], [2.818, 3.553, 17.876], [2.589, 8.928, 22.145], [2.583, 1.927, 22.146], [0.081, 1.851, 19.96], [8.28, 5.43, 19.986], [1.473, 7.178, 21.851], [7.74, 10.762, 17.91], [10.497, 3.675, 23.245], [5.591, 7.35, 18.395], [7.838, 8.927, 22.146], [1.154, 8.925, 23.668], [3.113, 8.834, 19.998], [4.341, 6.612, 15.015], [8.587, 7.446, 15.865], [5.544, 3.773, 17.606], [1.376, 5.355, 17.277], [2.505, 4.751, 15.423], [6.28, 3.978, 14.382], [6.787, 8.563, 16.305], [9.717, 9.133, 16.543], [4.7, 4.569, 15.679], [4.599, 8.233, 16.317], [10.1, 4.288, 15.829], [7.116, 5.632, 16.303], [2.271, 6.591, 14.355], [8.144, 3.892, 17.891], [3.784, 9.156, 12.176], [8.696, 3.116, 13.564], [1.22, 8.707, 17.487], [7.097, 3.916, 12.514], [1.068, 3.424, 14.471], [8.694, 0.665, 12.325]]}, "notes_on_the_results": {"known_limit": "Where our DFT code holds a lanthanide's 4f shell in the core, it uses pslibrary's PAW files with an added f projector. That projector was set by agreement with VASP, so a repeat in VASP isn't wholly independent. "}, "run_times": ["melt and quench of 2 cells with the learned potential PET-MAD, 64 runs (164 atoms): 3,390 to 8,119 s each on 4 vCPUs (AMD EPYC).", "r²SCAN relaxation in our DFT code, 128 runs (164 atoms): 139 to 1,400 s each on 16 vCPUs (AMD EPYC, Intel Xeon).", "HSE06 single point in our DFT code, 4 runs (164 atoms): 642 to 1,086 s each on 16 vCPUs (AMD EPYC, Intel Xeon)."]}